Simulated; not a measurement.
{"formula": "CsZnH3", "space_group": "P2_1/c", "property": "effective masses", "method": {"name": "r²SCAN without spin–orbit coupling or phonons, as the bare bands' conductivity masses, averaged over each edge's carriers at 300 K", "program": "The DFT code and BoltzTraP2 26.3.1", "known_error": "In our tests against HSE06 with spin–orbit coupling, r²SCAN's mean masses were 8% off for the electrons of 12 semiconductors and 13% off for the holes of nine, which were mostly too light."}, "notes": ["A carrier's mass is the harmonic mean over directions.", "The distance to the next band is the least at one k-point, among the states within 0.1 eV of the edge.", "Coordinates of k are in the reciprocal axes of the conventional cell.", "The remaining notes are on the crystal's structure and ground state.", "The gap in r²SCAN is typically 20 to 30% too narrow, by our tests."], "structure": {"cell": {"a": 6.742, "b": 5.517, "c": 12.015, "beta": 116.36}, "sites": [["Cs", "4e", 0.2255, 0.2459, 0.181], ["Zn", "4e", 0.3703, 0.6774, 0.968], ["H", "4e", 0.2746, 0.7348, 0.5614], ["H", "4e", 0.2759, 0.7302, 0.3277], ["H", "4e", 0.346, 0.1456, 0.461]], "relaxed_in": "r²SCAN", "starting_structure": "a calculated one from the Alexandria database"}, "values": {"electron_mass_mₑ": 0.63, "electron_masses_by_direction_mₑ": {"along b": 0.3, "at 6° from c": 0.77, "at 6° from the normal to the bc plane": 15}, "electron_density_of_states_mass_mₑ": 1.4, "effective_density_of_conduction_states_at_300_K_per_cm3": 3.9e+19, "conduction_bottom_at": "zone-boundary point k = (0.5, 0, 0)", "distance_to_the_next_conduction_band_eV": 0.2, "hole_mass_mₑ": 1.3, "hole_masses_by_direction_mₑ": {"along c": 0.7, "along b": 1.4, "normal to the bc plane": 6.8}, "hole_density_of_states_mass_mₑ": 1.7, "effective_density_of_valence_states_at_300_K_per_cm3": 5.3e+19, "valence_top_at": "zone-boundary point k = (0.5, 0, 0)", "distance_to_the_next_valence_band_eV": 0.16}, "ground_state": {"method": "r²SCAN", "program": "dft", "energy_above_hull_meV_per_atom": 0, "magnetic_order": "none"}, "run_times": {"this_property": ["r²SCAN single point with band energies, 6 runs (20 atoms, 24 k-points): from 8 s (bands at 40 k-points) to 16 s (bands at 254 k-points) on 16 vCPUs, summing to 70 s.", "BoltzTraP2, band interpolation and Boltzmann transport (20 atoms, 9 bands, 702 irreducible k-points): 18 s on 4 vCPUs (Intel Xeon).", "Together these used 20 vCPU-minutes."]}}